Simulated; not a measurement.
{"formula": "NaPd3H2", "space_group": "Cmmm", "property": "Bader charges", "method": {"name": "r²SCAN, with Bader's analysis of the density", "program": "our DFT code", "known_error": "In our tests on over 100 crystals, our DFT code's and VASP's mean charges of an element differed by 0.01 e in the median, and by about 0.3 e at most, in perchlorates, where our DFT code's match a calculation with all the electrons."}, "notes": ["A Bader charge is not an oxidation state: in a salt it's usually smaller, and in an alloy it also counts how the atoms share the space.", "Our own script averages the atoms' charges, and gives any maximum of the density on a bond between two like atoms of a non-metal or metalloid to those atoms.", "Electrons between the atoms, as in an electride, count as an atom's unless the density has a maximum there."], "values": {"mean_charges_e": {"Na": 0.79, "Pd": -0.17, "H": -0.14}, "mean_basin_volumes_Å3": {"Na": 7.9, "Pd": 18.0, "H": 3.3}}, "structure": {"cell": {"a": 5.649, "b": 8.585, "c": 2.819}, "sites": [["Na", "2a", 0, 0, 0], ["Pd", "2b", 0.5, 0, 0], ["Pd", "4f", 0.25, 0.25, 0.5], ["H", "4i", 0, 0.2852, 0]], "relaxed_in": "r²SCAN", "starting_structure": "a calculated one from the Materials Project"}, "ground_state": {"method": "r²SCAN", "program": "our DFT code", "energy_above_hull_meV_per_atom": 17, "magnetic_order": "none"}, "run_times": {"this_property": ["Our DFT code, r²SCAN single point with Bader charges (6 atoms, 1,248 k-points): 17 s on 4 vCPUs (AMD EPYC)."]}}